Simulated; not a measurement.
{"formula": "K4IrH6", "space_group": "Im-3m", "property": "Bader charges", "method": {"name": "r²SCAN, with Bader's analysis of the density", "program": "our DFT code", "known_error": "In our tests on over 100 crystals, our DFT code's and VASP's mean charges of an element differed by 0.01 e in the median, and by about 0.3 e at most, in perchlorates, where our DFT code's match a calculation with all the electrons."}, "notes": ["A Bader charge is not an oxidation state: in a salt it's usually smaller, and in an alloy it also counts how the atoms share the space.", "Our own script averages the atoms' charges, and gives any maximum of the density on a bond between two like atoms of a non-metal or metalloid to those atoms.", "Electrons between the atoms, as in an electride, count as an atom's unless the density has a maximum there.", "The values leave out spin–orbit coupling."], "structure": {"cell": {"a": 7.884}, "sites": [["K", "8c", 0.25, 0.25, 0.25], ["Ir", "2a", 0, 0, 0], ["H", "12e", 0.2138, 0, 0]], "relaxed_in": "r²SCAN", "starting_structure": "a calculated one from the Alexandria database"}, "values": {"mean_charges_e": {"K": 0.71, "Ir": 0.04, "H": -0.48}, "mean_basin_volumes_Å3": {"K": 31.6, "Ir": 20.6, "H": 16.3}}, "ground_state": {"method": "r²SCAN", "program": "our DFT code", "energy_above_hull_meV_per_atom": 68, "magnetic_order": "none"}, "notes_on_the_results": {"notes": ["The remaining notes are on the crystal's structure and ground state.", "The crystal's relaxation began in space group P4/mnc with 22 atoms in the primitive cell, and ended within 0.03 Å of the higher symmetry of space group Im-3m.", "The ground state's Fermi level lies about 1.1 eV above a gap of about 1.5 eV, with 1 electron between them for every 11 atoms."]}, "run_times": {"this_property": ["Our DFT code, r²SCAN single point with Bader charges (11 atoms, 8×8×8 k-mesh): 12 s on 4 vCPUs (Intel Xeon)."]}}